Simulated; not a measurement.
{"formula": "SrSn", "space_group": "Cmcm", "property": "electron–phonon coupling and superconductivity", "method": {"name": "Harmonic phonons and their coupling to the electrons by linear response in PBEsol, with spin–orbit coupling, and then the isotropic Eliashberg equations, with an assumed μ* of 0.13, the conventional value (arXiv:cond-mat/9604124), which we take at the phonons' root mean square energy", "program": "dft", "known_error": "In our tests on 11 heavy superconductors it gave 0.4 to 3.4 times the measured transition temperatures, and typically 0.8 times."}, "notes": ["The mesh of phonons stands for a supercell 12 Å wide. The electrons' smearing of 0.4 eV, with which the phonons were calculated, can hide a weak charge-density wave. For the sums over the Fermi surface, the phonons and their coupling were interpolated onto a much denser mesh.", "A transition temperature of zero means that none was found down to 0.1 K.", "It's in PBEsol since the DFT code's linear response in r²SCAN doesn't take spin–orbit coupling."], "caution": "Some of these results are doubtful; see the notes after them.", "values": {"electron_phonon_coupling_lambda": 0.26, "lambda_by_the_element_that_moves": {"Sr": 0.12, "Sn": 0.15}, "three_lowest_branches_share_of_lambda_percent": 35, "most_strongly_coupled_share_of_the_zone_that_gives_half_of_lambda_percent": 32, "superconducting_temperature_K": 0.0, "superconducting_temperature_at_other_mu_star_K": {"0.10": 0, "0.16": 0}, "superconducting_temperature_anisotropic_K": 0.0, "sommerfeld_coefficient_with_phonon_enhancement_mJ_per_K2_per_mol_of_formula_units": 2.7, "states_of_both_spins_at_fermi_level_per_eV_per_atom": 0.45, "plasma_energy_eV": 2.8, "root_mean_square_fermi_speed_1e6_m_per_s": 0.47, "coupling_weighted_logarithmic_mean_phonon_energy_meV": 10, "coupling_weighted_root_mean_square_phonon_energy_meV": 12, "lambda_times_mean_square_phonon_energy_meV2": 37, "phonon_energy_below_which_half_of_lambda_lies_meV": 11, "highest_phonon_energy_meV": 19}, "structure": {"cell": {"a": 5.095, "b": 12.083, "c": 4.533}, "sites": [["Sr", "4c", 0, 0.135, 0.25], ["Sn", "4c", 0, 0.4212, 0.25]], "relaxed_in": "r²SCAN", "starting_structure": "a measured one from the Crystallography Open Database"}, "ground_state": {"method": "r²SCAN", "program": "dft", "energy_above_hull_meV_per_atom": 0, "magnetic_order": "none"}, "notes_on_the_results": {"notes": ["The values aren't for the structure given, but for the one to which it relaxes again in PBEsol without spin–orbit coupling, where its volume is 3.6% smaller.", "With an eighth of the points on the mesh for the Fermi surface, λ comes out within 1%. The density of states on the mesh for the Fermi surface is 3% below the converged one, so λ is probably about as much too low. The figure that is given for the states at the Fermi level is the converged one, and not the mesh's. The phonons' own mesh wasn't refined. The phonons were calculated directly at none of the wavevectors that would double the primitive cell, so an instability there could be missed."]}, "run_times": {"this_property": ["PBEsol single point (4 atoms, 75 k-points): 5 s on 4 vCPUs (AMD EPYC).", "PBEsol relaxation (4 atoms, 256 k-points, 6 steps): 11 s on 4 vCPUs (AMD EPYC).", "PBEsol relaxation (4 atoms, 1,600 k-points, 6 steps): 20 s on 16 vCPUs (AMD EPYC).", "PBEsol+SOC DFPT electron–phonon coupling with its ground state, Boltzmann resistivity and Eliashberg equations (4 atoms, 405 k-points, 15-point q-mesh, 7,680-point fine k- and q-mesh): 24 min on 60 vCPUs (AMD EPYC).", "Together these used 24 vCPU-hours."]}}